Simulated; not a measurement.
{"formula": "YHfIn6", "space_group": "P4/mmm", "property": "relaxed structure and formation energy", "method": {"name": "r²SCAN", "program": "dft", "known_error": "On alloys and other crystals with few anions or none in our tests, it missed measured formation enthalpies by 0.05 eV per atom and volumes by 1.5% on average. Its competing phases and elements may have used any of our builds. Put on one zero, their energies agreed within 0.13 meV per atom in nine of ten, but about one magnetic run in fifty ended in another state."}, "notes": ["A learned potential took the relaxation's first steps, and DFT finished it. No distortion of lower symmetry was looked for, except any that an order of spins or orbitals brings, so the crystal may be unstable against one.", "The values with spin–orbit coupling rest on a further run, with no atom moved. All the others leave it out.", "The hull is built from a list of measured and predicted phases of these elements, in the same method. Most of those were relaxed by a learned potential and then loosely by DFT, which in a few left the potential's cell as it was.", "In our tests the cohesive energies of 22 transition metals missed by 0.4 eV per atom on average, and a compound carries its elements' errors in proportion.", "The states at the Fermi level are averaged over about 0.1 eV.", "A label such as In1 counts that element's sites, in the structure's order.", "The formation energy is relative to hcp Y (ferromagnetic in r²SCAN, unlike the real metal; the moments lower that metal by about 40 meV per Y atom), hcp Hf and tetragonal In.", "Our list of phases has no other structure of this formula, so none was compared."], "structure": {"cell": {"a": 4.547, "c": 9.026}, "sites": [["Y", "1a", 0, 0, 0], ["Hf", "1b", 0, 0, 0.5], ["In", "1c", 0.5, 0.5, 0], ["In", "1d", 0.5, 0.5, 0.5], ["In", "4i", 0, 0.5, 0.2583]], "relaxed_in": "r²SCAN", "before_relaxation": {"source": "a calculated one from the Alexandria database", "space_group": "P4/mmm", "cell": {"a": 4.583, "c": 9.103}, "sites": [["Y", "1a", 0, 0, 0], ["Hf", "1b", 0, 0, 0.5], ["In", "1c", 0.5, 0.5, 0], ["In", "1d", 0.5, 0.5, 0.5], ["In", "4i", 0, 0.5, 0.2585]]}}, "values": {"formation_energy_eV_per_atom": -0.335, "energy_above_hull_meV_per_atom": 39, "cohesive_energy_eV_per_atom": 3.44, "band_gap_eV": 0.0, "states_at_fermi_level_per_eV_per_atom": 0.31, "unenhanced_sommerfeld_coefficient_mJ_per_K2_per_mol_of_atoms": 0.74, "density_g_per_cm3": 8.51, "volume_Å3_per_atom": 23.32, "magnetic_order": "none", "formation_energy_with_spin_orbit_eV_per_atom": -0.339, "band_gap_with_spin_orbit_eV": 0.0, "states_at_fermi_level_with_spin_orbit_per_eV_per_atom": 0.31, "dimensions_of_bonding": 3, "is_polar": false, "nearest_neighbours_Å": {"Hf–In": 3.15, "In–In": 3.15, "Y–In": 3.22}, "neighbours": {"Y": "12 In (4 at 3.22 and 8 at 3.26 Å) [cuboctahedron]", "Hf": "12 In (8 at 3.15 and 4 at 3.22 Å) [cuboctahedron]", "In1": "4 Y at 3.22 Å and 8 In at 3.26 Å [cuboctahedron]", "In2": "8 In at 3.15 Å and 4 Hf at 3.22 Å [cuboctahedron]", "In3": "2 Hf at 3.15 Å, 8 In (2 at 3.15, 4 at 3.22 and 2 at 3.26 Å) and 2 Y at 3.26 Å [cuboctahedron]"}, "lowest_mixture_of_other_formulas": [{"formula": "YIn3", "space_group": "Pm-3m", "share_of_atoms": 0.5, "formation_energy_eV_per_atom": -0.528, "structure_is_from": "the Materials Project"}, {"formula": "Hf2In5", "space_group": "P4/mbm", "share_of_atoms": 0.438, "formation_energy_eV_per_atom": -0.251, "structure_is_from": "the Materials Project"}, {"formula": "In", "share_of_atoms": 0.062}], "energy_above_that_mixture_meV_per_atom": 39}, "notes_on_the_results": {"notes": ["No lower state came from starting with parallel or opposed spins."]}, "run_times": {"relaxation_and_ground_state": ["The learned potential PET-MAD, first guess at the structure, which DFT may not use (8 atoms): 11 s on 4 vCPUs (AMD EPYC).", "r²SCAN single point, 11 runs: from 8 s (8 atoms, 192 k-points, light settings) to 35 s (16 atoms, 98 k-points, spin-polarised, light settings) on 4 vCPUs (AMD EPYC), summing to 3.0 min.", "r²SCAN single point (16 atoms, 128 k-points, spin-polarised, light settings): 12 s on 16 vCPUs (AMD EPYC).", "r²SCAN relaxation (8 atoms, 192 k-points, 5 steps): 16 s on 4 vCPUs (AMD EPYC).", "r²SCAN single point with band energies (8 atoms, 216 k-points, bands at 121 k-points): 25 s on 4 vCPUs (AMD EPYC).", "r²SCAN single point with density of states (8 atoms, 128 k-points, 1,024-point k-mesh for the density of states): 23 s on 4 vCPUs (AMD EPYC).", "r²SCAN+SOC single point with density of states (8 atoms, 128 k-points, 1,024-point k-mesh for the density of states): 26 s on 16 vCPUs (AMD EPYC).", "Together these used 27 vCPU-minutes."]}}